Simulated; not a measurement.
{"formula": "Y3MnGa3Ge2", "space_group": "P-62m", "property": "plasma frequency and Fermi velocity", "method": {"name": "r²SCAN", "program": "The DFT code and BoltzTraP2 26.3.1", "known_error": "In our tests on 28 metals, its plasma frequencies missed the measured ones by 13% in the median and were mostly too high, most of all in the magnets Fe and FeSn, at 1.7 and 2.6 times the measured."}, "notes": ["BoltzTraP2 interpolated the bands from 360 irreducible k-points. The sums over the Fermi surface are at 300 K, without spin–orbit coupling. The plasma frequency is Drude's, unscreened. All electrons are taken to have one mean free path λ, which isn't calculated. Correlations that make electrons heavier are left out.", "These are the figures of the magnetic order that is given, and can change much with that order.", "The remaining notes are on the crystal's structure and ground state.", "r²SCAN can give a metal moments that are too large, or that the real one lacks, and can choose the wrong order."], "values": {"plasma_frequency_eV": 2.02, "rms_fermi_velocity_1e5_m_per_s": 2.64, "resistivity_times_mean_free_path_1e-16_ohm_m2": 33.7, "lowest_plasma_frequency_eV": 1.84, "highest_plasma_frequency_eV": 2.33, "resistivity_times_mean_free_path_along_best_axis_1e-16_ohm_m2": 27.3, "resistivity_times_mean_free_path_along_worst_axis_1e-16_ohm_m2": 38.1}, "structure": {"cell": {"a": 7.027, "c": 4.158}, "sites": [["Y", "3f", 0.4131, 0, 0], ["Mn", "1a", 0, 0, 0], ["Ga", "3g", 0.7645, 0, 0.5], ["Ge", "2d", "1/3", "2/3", 0.5]], "relaxed_in": "r²SCAN", "starting_structure": "a calculated one from the Alexandria database"}, "ground_state": {"method": "r²SCAN", "program": "dft", "energy_above_hull_meV_per_atom": 61, "magnetic_order": "antiferromagnetic"}, "notes_on_the_results": {"notes": ["The plasma frequency is 1.84 eV in the ab plane and 2.33 along c, with a root mean square of 2.02. On their own k-mesh, these sums have 0.44 states per eV and atom at the Fermi level.", "The resistivity times λ is 38.1 × 10⁻¹⁶ Ω m² in the ab plane and 27.3 along c, with a harmonic mean of 33.7."]}, "run_times": {"this_property": ["r²SCAN single point with band energies, 7 runs (18 atoms, 294 k-points, spin-polarised): from 29 s (bands at 32 k-points) to 3.1 min (bands at 320 k-points) on 16 vCPUs (AMD EPYC), summing to 13 min.", "BoltzTraP2, band interpolation and Boltzmann transport, 4 runs (18 atoms): from 3 s (14 bands, 32 irreducible k-points) to 6 s (18 bands, 360 irreducible k-points) on 4 vCPUs (AMD EPYC), summing to 17 s.", "Together these used 3.4 vCPU-hours."]}}